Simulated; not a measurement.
{"formula": "Ca2LuNbO6", "space_group": "P2_1/c", "property": "refractive index and optical absorption", "method": {"name": "r²SCAN by independent particles, moved to HSE06's gap, without excitons, local fields, phonons or spin–orbit coupling", "program": "dft", "known_error": "In our tests on 54 crystals with direct gaps over 1.2 eV, it missed the refractive index measured below the gap by 3% on average, while Abbe numbers were about a quarter too high, and absorption near the edge was often only half the measured."}, "notes": ["r²SCAN puts lutetium's filled 4f level too high, so it may form the valence top here or mix into it, where a real crystal's doesn't.", "The onsets share the error of HSE06's gap. In our tests on 35 oxides of early transition metals to which it gave over 4 eV, HSE06's gap was always wider than the measured one, mostly an edge of absorption, by 1.0 eV on average.", "The remaining notes are on the crystal's structure and ground state.", "In a wide-gap oxide of Ti, V, Nb, Ta, Mo or W, the gap in r²SCAN is typically 0 to 15% below the measured edge of absorption, by our tests."], "caution": "The crystal's structure or ground state is in some doubt; see the notes after the results.", "values": {"refractive_index_at_long_wavelengths": 2.03, "electronic_permittivity": 4.11, "refractive_index_at_589_nm": 2.07, "refractive_index_at_589_nm_by_polarisation": {"at 55° from c": 2.06, "at 21° from a": 2.08, "along b": 2.08}, "birefringence_at_long_wavelengths": 0.019, "birefringence_at_589_nm": 0.021, "abbe_number": 32, "onset_of_direct_absorption_at_1_per_μm_eV": 5.12, "onset_above_band_gap_eV": 0.11, "onset_of_direct_absorption_at_10_per_μm_eV": 5.24, "direct_absorption_at_589_nm_per_μm": 0, "efficiency_of_an_ideal_solar_cell_0.5_μm_thick_by_direct_absorption_percent": 0.0}, "structure": {"cell": {"a": 5.552, "b": 5.766, "c": 9.719, "beta": 124.76}, "sites": [["Ca", "4e", 0.2623, 0.054, 0.7477], ["Lu", "2a", 0, 0, 0], ["Nb", "2d", 0.5, 0, 0.5], ["O", "4e", 0.1546, 0.0432, 0.2634], ["O", "4e", 0.2637, 0.6876, 0.0538], ["O", "4e", 0.3785, 0.213, 0.0617]], "relaxed_in": "r²SCAN", "starting_structure": "a calculated one from the Open Quantum Materials Database"}, "ground_state": {"method": "r²SCAN", "program": "dft", "energy_above_hull_meV_per_atom": 0, "magnetic_order": "none"}, "notes_on_the_results": {"notes": ["Every transition is moved up by 1.23 eV, which makes the least direct gap 5.01 eV, as in HSE06. That is also its band gap.", "The transition across r²SCAN's least direct gap, at Γ, is weak: its Kane energy 2|p|²/m is 0.56 eV, as a mean over polarisations. That is summed over the 2 transitions within about 0.03 eV of the lowest. The first transition at that point whose mean Kane energy is 1 eV or more lies 0.14 eV higher.", "Some polarisation reaches 1 per μm at 5.07 eV, and at 5.20 eV all of them do, a spread of 0.13 eV. The first polarisation lies along b and the last nearly perpendicular to the bc plane, 90° apart.", "Up to 12 eV, the mean ε₂, smoothed, has peaks of 5.5 at 6.3 eV and 5.1 at 10.4 eV.", "The remaining notes are on the crystal's structure and ground state.", "Learned potentials relaxed some other structures of this formula and put them higher, and DFT didn't calculate them, so one may still be lower."]}, "run_times": {"this_property": ["HSE06 single point with band energies (20 atoms, 24 k-points, bands at 7 k-points): 28 s on 16 vCPUs (AMD EPYC).", "r²SCAN single point with independent-particle optics, 2 runs (20 atoms, 72 k-points): 29 s (1 k-point for the optics, 74 empty bands) and 7.7 min (97 empty bands) on 4 vCPUs (AMD EPYC).", "Together these used 40 vCPU-minutes."]}}